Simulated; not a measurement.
{"material": "amorphous Si₆₇Ge₁₈Na₁₅ oxide", "family": "silicate glasses and oxynitrides", "design": {"base": "Si", "second": "Ge", "second_percent": 18, "third": "Na", "third_percent": 15, "fourth": null, "fourth_percent": 0, "nitrogen": 0}, "nominal_atomic_percent": {"Ge": 6.49, "Na": 5.41, "O": 63.96, "Si": 24.14}, "method": "One cell of this glass, which learned potentials quenched from the melt and DFT then relaxed. One cell's values scatter about the glass's. Springs kept the hot anions from pairing. So fast a quench leaves more disorder than a real glass has, and the composition may really crystallise or unmix. VASP then calculated the cells in r²SCAN+rVV10 at one k-point, without spin. A cell counts as relaxed if no force is over 0.15 eV/Å. A learned potential proposes how the ions follow a strain or a field, and directions in which it slides are pinned. That can leave one cell's modulus a fifth too high. The moduli are Voigt's averages, an upper bound. Neighbours are counted within 1.32 times the cation's usual distance to its three nearest anions, and their means are over the cations. The mean bond length averages each kind of bond's median. The formation energy is from the elements' crystals and molecules, whose runs had their own cutoff and k-meshes, with no correction. The electrons' responses are plain r²SCAN's. The spectrum is of independent electrons on a finer mesh, with the empty bands raised by HSE06's shift. Tauc's line is fitted where α is 30,000 to 200,000 per cm, and no gap is given where it ends well below the cells' lowest transitions. The index is at 633 nm, from ε∞ in a finite field, with that spectrum's dispersion.", "check_against_measurements": {"summary": "Against measurements on dense films and bulk glasses of oxides and oxynitrides, this method's mean error, and its root-mean-square error in a change, were: density 1% low and 5% (45 cases); Young's modulus 18% low and 21% (29 cases); index 1% high and 3% (34 cases); dielectric constant κ 3% low and 37% (76 cases); Tauc gap 13% low and 23% (31 cases, and 1 with no value). Over amorphous materials of all sorts, they were 1% high and 2% for 50 bond lengths, and 1% high and 13% for 53 coordination numbers. No formation energy or thermal conductivity was compared.", "properties": {"density": {"bar": "met", "least_change_taken_as_resolved": "12%"}, "Young's modulus": {"bar": "missed, with an error in a change of 21% (23% among films), against a bar of 11% and 64% for predicting no change", "least_change_taken_as_resolved": "26%"}, "refractive index": {"bar": "missed, with an error in a change of 4.1% among films, against a bar of 3.5% and 19% for predicting no change", "least_change_taken_as_resolved": "7%"}, "dielectric constant κ": {"bar": "missed, with an error in a change of 37% (45% among films), against a bar of 15% and 90% for predicting no change", "least_change_taken_as_resolved": "57%"}, "Tauc gap": {"bar": "missed, with an error in a change of 23%, against a bar of 9% and 39% for predicting no change", "least_change_taken_as_resolved": "26%"}, "mean bond length": {"bar": "missed, with an error in a change of 2.7% among films, against a bar of 2% and 22% for predicting no change", "least_change_taken_as_resolved": "4%"}, "mean coordination number": {"bar": "missed, with an error in a change of 13% (15% among films), against a bar of 10% and 69% for predicting no change", "least_change_taken_as_resolved": "17%"}}}, "atoms_in_the_cell": {"Ge": 6, "Na": 6, "O": 63, "Si": 24}, "density_g_per_cm3": 2.513, "youngs_modulus_gpa": 52.277, "mean_coordination": 4.111, "mean_bond_length_angstrom": 1.79, "formation_energy_ev_per_atom": -2.665, "static_dielectric_constant": 4.821, "refractive_index": 1.493, "tauc_gap_ev": 6.369, "bulk_modulus_gpa": 30.436, "shear_modulus_gpa": 21.536, "electronic_dielectric_constant": 2.202, "hse06_gap_between_levels_at_gamma_ev": 4.882, "failures": [], "structure_from_the_learned_potential": {"cubic_cell_side_angstrom": 11.412, "positions_angstrom": {"Ge": [[2.206, 2.317, 10.849], [8.534, 6.121, 2.501], [6.747, 5.543, 9.311], [2.415, 5.067, 3.823], [11.387, 8.04, 10.746], [9.855, 3.204, 9.436]], "Na": [[5.675, 1.012, 1.931], [3.14, 4.005, 7.212], [1.251, 9.769, 8.638], [2.92, 1.215, 4.663], [7.916, 9.644, 2.711], [2.769, 6.944, 9.014]], "O": [[5.803, 2.441, 4.097], [7.805, 6.689, 3.958], [5.118, 9.89, 6.636], [6.273, 4.452, 8.013], [2.401, 2.166, 9.146], [3.233, 1.879, 6.681], [1.633, 5.469, 7.683], [5.491, 5.054, 3.805], [2.901, 0.961, 0.265], [1.178, 1.314, 2.292], [0.563, 2.514, 0.053], [10.473, 6.446, 7.331], [9.478, 3.824, 11.034], [10.624, 1.678, 9.033], [0.286, 8.14, 1.114], [9.987, 1.972, 1.98], [1.099, 0.542, 7.563], [6.524, 2.23, 6.701], [0.242, 3.793, 2.333], [8.03, 4.632, 1.784], [7.987, 7.43, 1.495], [7.183, 9.102, 4.979], [7.818, 0.291, 2.172], [7.315, 8.114, 10.404], [8.205, 2.873, 8.83], [7.993, 7.032, 6.493], [3.304, 6.422, 4.447], [10.208, 5.955, 2.903], [1.835, 10.31, 1.522], [10.059, 3.783, 4.436], [5.258, 9.379, 9.189], [3.511, 11.222, 8.383], [9.567, 0.554, 0.039], [6.913, 4.68, 10.822], [2.904, 7.911, 1.62], [3.371, 3.621, 4.287], [4.647, 3.456, 1.933], [2.527, 5.033, 2.09], [8.325, 1.866, 4.852], [5.635, 7.109, 5.367], [5.442, 6.718, 9.431], [10.929, 4.366, 8.793], [3.662, 0.46, 2.748], [8.835, 9.568, 0.484], [0.462, 6.874, 9.503], [10.509, 2.009, 6.382], [10.861, 9.755, 10.253], [7.637, 2.349, 0.667], [0.823, 5.191, 4.42], [8.53, 10.686, 9.489], [9.228, 8.611, 8.067], [7.63, 10.547, 7.087], [5.149, 7.422, 2.747], [9.756, 7.265, 10.915], [10.175, 10.993, 7.434], [4.461, 5.876, 0.691], [8.527, 3.867, 6.496], [1.812, 8.693, 10.705], [8.329, 6.109, 8.844], [3.027, 8.711, 7.821], [5.058, 8.336, 0.196], [6.33, 0.137, 5.033], [3.116, 3.796, 11.188]], "Si": [[3.689, 4.507, 1.09], [6.518, 10.252, 5.974], [2.456, 0.382, 1.755], [9.402, 2.862, 5.551], [4.852, 3.603, 3.55], [8.499, 8.038, 0.082], [1.763, 8.828, 0.918], [4.873, 6.536, 4.083], [9.038, 7.044, 7.711], [7.375, 3.349, 7.526], [6.753, 1.674, 5.183], [8.708, 1.216, 1.286], [2.645, 1.103, 7.899], [4.165, 9.754, 7.981], [4.38, 7.387, 1.307], [9.516, 10.53, 10.764], [7.2, 7.48, 5.206], [10.994, 4.671, 3.497], [0.225, 5.76, 8.294], [8.888, 10.188, 8.007], [5.73, 8.193, 10.136], [8.007, 3.886, 0.324], [0.106, 2.343, 1.628], [10.955, 1.0, 7.593]]}}, "structure_relaxed_by_dft": {"cubic_cell_side_angstrom": 11.423, "positions_angstrom": {"Ge": [[2.193, 2.333, 10.856], [8.525, 6.111, 2.489], [6.748, 5.551, 9.312], [2.423, 5.067, 3.81], [11.409, 8.054, 10.769], [9.856, 3.21, 9.466]], "Na": [[5.648, 1.073, 1.843], [3.203, 3.992, 7.358], [1.268, 9.78, 8.659], [2.771, 1.291, 4.655], [7.794, 9.638, 2.697], [2.784, 6.954, 9.028]], "O": [[5.814, 2.428, 4.084], [7.844, 6.674, 3.973], [5.129, 9.907, 6.641], [6.268, 4.457, 8.012], [2.419, 2.166, 9.156], [3.224, 1.897, 6.675], [1.655, 5.454, 7.729], [5.49, 5.03, 3.794], [2.89, 0.981, 0.271], [1.129, 1.277, 2.264], [0.544, 2.539, 0.044], [10.492, 6.412, 7.349], [9.461, 3.828, 11.061], [10.622, 1.678, 9.057], [0.324, 8.145, 1.126], [9.961, 2.01, 1.968], [1.091, 0.558, 7.579], [6.541, 2.229, 6.693], [0.269, 3.768, 2.359], [7.995, 4.619, 1.79], [7.958, 7.412, 1.475], [7.156, 9.086, 4.953], [7.791, 0.3, 2.19], [7.332, 8.122, 10.389], [8.211, 2.883, 8.834], [8.026, 7.08, 6.512], [3.322, 6.417, 4.436], [10.214, 5.939, 2.844], [1.902, 10.31, 1.528], [10.079, 3.81, 4.448], [5.261, 9.399, 9.196], [3.51, 11.237, 8.375], [9.548, 0.56, 0.055], [6.9, 4.685, 10.824], [2.94, 7.901, 1.61], [3.359, 3.599, 4.256], [4.652, 3.44, 1.91], [2.542, 5.04, 2.072], [8.344, 1.894, 4.846], [5.667, 7.06, 5.384], [5.443, 6.734, 9.427], [10.952, 4.365, 8.846], [3.646, 0.545, 2.777], [8.818, 9.576, 0.489], [0.463, 6.886, 9.522], [10.508, 2.033, 6.407], [10.869, 9.778, 10.293], [7.605, 2.342, 0.654], [0.825, 5.229, 4.395], [8.544, 10.696, 9.497], [9.295, 8.606, 8.11], [7.657, 10.472, 7.084], [5.188, 7.419, 2.759], [9.776, 7.281, 10.95], [10.178, 11.017, 7.442], [4.504, 5.871, 0.696], [8.528, 3.896, 6.502], [1.83, 8.715, 10.711], [8.338, 6.111, 8.857], [3.034, 8.717, 7.817], [5.09, 8.338, 0.198], [6.38, 0.126, 5.042], [3.114, 3.812, 11.18]], "Si": [[3.706, 4.511, 1.076], [6.532, 10.239, 5.967], [2.456, 0.395, 1.764], [9.412, 2.893, 5.559], [4.847, 3.575, 3.533], [8.498, 8.041, 0.079], [1.803, 8.83, 0.92], [4.896, 6.519, 4.089], [9.071, 7.043, 7.733], [7.376, 3.354, 7.527], [6.772, 1.673, 5.169], [8.682, 1.225, 1.298], [2.643, 1.11, 7.894], [4.171, 9.767, 7.981], [4.422, 7.383, 1.314], [9.512, 10.545, 10.79], [7.222, 7.468, 5.213], [11.009, 4.683, 3.486], [0.237, 5.753, 8.326], [8.918, 10.174, 8.021], [5.742, 8.206, 10.136], [7.981, 3.883, 0.326], [0.082, 2.342, 1.618], [10.955, 1.014, 7.611]]}}, "run_times": ["melt and quench on the learned potential PET-MAD-S 1.6 (with VASP's single points, to correct its pressure), 6 runs (99 to 102 atoms): 3,555 to 7,208 s each on 4 vCPUs (AMD EPYC, Intel Xeon).", "r²SCAN+rVV10 relaxation in VASP, 6 runs (99 to 102 atoms): 641 to 2,134 s each on 16 vCPUs (AMD EPYC, Intel Xeon).", "r²SCAN response to a field in VASP, 4 runs (99 to 102 atoms): 1,425 to 2,596 s each on 16 vCPUs (AMD EPYC, Intel Xeon).", "r²SCAN response to a field in VASP (again, by damped steps, as the Born charges had missed their sum rule), 3 runs (99 to 102 atoms): 1,392 to 3,235 s each on 16 vCPUs (AMD EPYC, Intel Xeon).", "r²SCAN+rVV10 force constants in VASP, 4 runs (99 to 102 atoms): 775 to 1,438 s each on 16 vCPUs (AMD EPYC, Intel Xeon).", "r²SCAN+rVV10 elastic constants in VASP, 6 runs (99 to 102 atoms): 1,788 to 3,564 s each on 16 vCPUs (AMD EPYC, Intel Xeon).", "HSE06 levels in VASP, 4 runs (99 to 102 atoms): 203 to 271 s each on 16 vCPUs (AMD EPYC).", "r²SCAN optical spectrum in VASP, 4 runs (99 to 102 atoms): 557 to 1,268 s each on 16 vCPUs (AMD EPYC)."]}